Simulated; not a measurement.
{"material": "amorphous SiO₂/largely crystalline HfO₂ with an oxide layer of 50% Nb and 50% Sc, at 10.9×10¹⁴ cations/cm²", "family": "thinner and thicker dipole layers between amorphous silica and largely crystalline hafnia", "design": {"dopant": "Nb", "codopant": "Sc", "share": 50, "cations": 12}, "added_cations_1e14_per_cm2": {"Nb": 5.44, "Sc": 5.44}, "method": "Learned potentials made this structure. NEP89 quenched the two films, and PET-MAD relaxed them, and then, with every mass set to 25 u, melted the middle of the stack at 5000 K, held it at 3200 K for 4.5 ps, cooled it to 1400 K in 9 ps and then to 100 K, and relaxed it. r²SCAN at 500 eV (PAW, Γ point, dipole correction) then relaxed it for up to 12 steps, towards 0.12 eV/Å. Atoms tagged 0 stayed where the potentials put them, and those tagged 2 moved as one body. The undoped stacks' and crystalline oxides' values were calculated beforehand in the DFT code, with the same PAW files. A threshold shift is the vacuum step of a blank, which is the same stack with a layer of HfO₂, less this stack's. The blank's layer has as many cations as this one. What HSE06 adds to the blank is taken from a blank with eight. No cell was tested for whether bonds still join the silica to the hafnia.", "check_against_measurements": "At this dose the method failed its check. With La, Al and Y, mean shifts from the blank were 0.37 V off, where predicting no shift gives 0.29, though the three came out in the measured order. From the stack with no layer, which wasn't the check's zero, they were 0.20 V off. The measured values were interpolated or scaled from other doses, and the other elements and quantities are unchecked at this one. No measured shift was compared for Nb. Measured with Sc alone, in other stacks: −0.05 V for a whole film of its oxide, with fixed charge taken out (Adachi et al., ECS Transactions 11(4), 157, 2007).", "limits": "There is no silicon channel, gate metal or fixed charge, and the layer was put at the interface by hand. The potentials have no explicit long-range electrostatics. PET-MAD's energies favour large dipoles more than r²SCAN's do, so it probably exaggerates differences between layers. The slab's free faces can set its gap. The melt's height is fixed by an assumed volume for each oxide, which the added thickness mostly repeats.", "note": "This is one small glass. Its step scatters from glass to glass by 0.6 to 1.2 V, depending on the layer, so only the mean of many is a prediction. A state's shares are as the DFT code divides it among the atoms, and another division would give other shares.", "zero_of_the_shifts": "The blank only adds HfO₂ to HfO₂, which should shift nothing, yet its vacuum step lies 0.41 ± 0.05 V from that of the stack with no layer, for an unknown cause. So the zero of these shifts is unsure by about that much, and those from the blank were mostly more negative than the measured ones. This layer's mean shift is negative from the blank and positive from the stack with no layer, so the calculation doesn't show which way it moves a threshold.", "threshold_shift_of_all_cells_V": {"mean": -0.199, "standard_error": 0.065, "cells": 128, "mean_from_the_stack_with_no_layer": 0.211}, "r2SCAN": {"vacuum_step_hafnia_less_silica_eV": -2.031, "slab_gap_eV": 3.215, "highest_filled_state_shares": {"O": 0.93, "Si": 0.01, "Hf": 0.0, "Nb": 0.01, "Sc": 0.05}, "lowest_empty_state_shares": {"O": 0.31, "Si": 0.0, "Hf": 0.06, "Nb": 0.6, "Sc": 0.03}, "threshold_shift_V": 0.2, "largest_force_left_eV_per_angstrom": 0.052, "dopants": {"Nb": {"effective_coordination_number": 5.05, "oxygen_bond_angstrom": 1.933, "share_of_its_oxygens_on_Si": 0.23, "share_of_its_oxygens_on_Hf": 0.57}, "Sc": {"effective_coordination_number": 4.75, "oxygen_bond_angstrom": 2.082, "share_of_its_oxygens_on_Si": 0.21, "share_of_its_oxygens_on_Hf": 0.62}}, "Si_O_Si_bridges": 42, "oxygens_on_one_Si": 12, "O_O_bonds": 0}, "structure_from_the_learned_potentials": {"cell_angstrom": [10.5, 10.5, 31.0], "elements": "O Si O Si O O O Si Si Si Si O O O O O O O Si O O O O O O O O Si Si O O O Si Si Si Si O O O O O Si O Si Si O O Si O O O Si Si Si O O Si O O O O O O O O O O Si Si O O Si O O O Hf Hf O O O O Hf Hf O O Hf O O O Hf Hf O Hf O O O O O O Hf Hf Hf O Hf Hf O O O O O O O O O Hf Hf Hf O O O O Hf Hf O O O Hf O O Hf O Hf Hf O Hf O O O O Hf O O O O O Nb Nb O Sc Sc Nb O O O O Sc O Nb O O Nb O O O O O Sc Nb O O O O O O O O Sc Sc O O", "tags": "000111001000100001110011001000101100001100001110000111111100111110111110122111221122221221111121112222111211111111122221222222111121212122122222111111111111111111111111111111111111", "positions_angstrom": [[5.39, 8.342, 6.072], [2.246, 3.444, 6.156], [2.34, 6.485, 8.14], [10.477, 9.283, 11.973], [9.139, 5.308, 10.921], [4.225, 6.621, 11.736], [1.194, 2.421, 5.438], [0.856, 8.887, 6.654], [7.81, 4.614, 10.307], [4.861, 2.137, 6.77], [2.404, 6.354, 6.511], [0.125, 1.775, 7.763], [7.635, 10.322, 10.681], [1.341, 10.381, 6.217], [5.27, 7.155, 8.387], [6.27, 3.005, 6.782], [5.158, 4.375, 8.631], [3.262, 3.805, 10.23], [1.108, 1.564, 11.784], [3.668, 4.487, 12.86], [3.773, 2.955, 5.863], [7.704, 4.504, 8.666], [6.792, 7.031, 18.15], [5.397, 2.409, 10.663], [3.962, 6.274, 6.142], [1.108, 8.76, 8.252], [2.527, 8.081, 10.323], [6.443, 4.4, 7.635], [5.823, 9.786, 6.685], [7.312, 9.922, 6.097], [9.306, 2.011, 16.174], [1.628, 7.661, 5.916], [6.608, 2.55, 11.759], [7.736, 10.37, 12.292], [0.986, 2.712, 8.743], [5.941, 8.342, 9.243], [6.418, 5.698, 6.643], [5.719, 9.681, 8.314], [2.498, 2.313, 12.232], [9.89, 9.076, 10.425], [4.353, 1.982, 8.321], [0.433, 1.247, 6.26], [5.031, 0.62, 6.212], [8.786, 10.09, 6.649], [8.631, 0.53, 16.488], [5.113, 8.68, 10.594], [0.377, 7.885, 12.657], [1.553, 7.498, 9.153], [9.752, 8.802, 6.386], [9.444, 0.815, 5.797], [1.853, 4.984, 5.82], [2.699, 3.842, 11.764], [0.167, 5.118, 10.447], [3.782, 8.115, 11.361], [1.129, 10.442, 11.927], [0.078, 2.26, 12.846], [6.575, 9.483, 14.738], [7.08, 1.295, 12.639], [0.121, 3.906, 9.39], [8.699, 10.322, 8.265], [7.559, 8.142, 9.38], [6.565, 5.434, 10.996], [9.81, 9.915, 16.525], [0.448, 6.559, 9.806], [1.174, 1.821, 10.124], [2.088, 3.343, 7.754], [1.291, 4.812, 11.67], [8.526, 9.456, 9.638], [4.537, 3.121, 9.478], [7.844, 3.096, 10.874], [7.077, 8.104, 15.416], [5.295, 6.881, 6.785], [6.868, 9.297, 13.142], [7.694, 0.522, 25.558], [7.366, 9.272, 23.744], [4.424, 5.815, 21.422], [8.658, 5.793, 17.821], [0.698, 7.467, 21.845], [10.134, 0.527, 25.507], [4.837, 9.279, 23.548], [3.973, 0.895, 17.426], [9.196, 2.75, 18.153], [1.003, 4.022, 24.033], [2.443, 4.021, 25.56], [4.884, 7.527, 25.506], [8.839, 5.772, 25.133], [5.915, 3.922, 21.95], [7.694, 4.022, 25.562], [2.116, 2.272, 23.745], [1.925, 4.096, 20.025], [5.856, 6.65, 16.403], [9.245, 10.042, 12.76], [4.475, 2.227, 21.429], [8.64, 7.482, 21.691], [2.444, 0.521, 25.559], [0.669, 9.252, 20.038], [1.931, 9.392, 15.642], [1.726, 7.385, 17.728], [7.366, 2.274, 23.746], [3.588, 5.772, 25.134], [3.589, 9.271, 25.133], [6.253, 4.024, 24.035], [0.615, 5.778, 19.897], [9.838, 5.807, 21.463], [7.137, 7.523, 20.141], [2.116, 9.272, 23.745], [8.285, 2.308, 20.059], [5.924, 7.56, 21.784], [4.407, 8.13, 16.622], [0.692, 4.016, 21.875], [8.562, 4.083, 21.682], [3.418, 0.403, 21.559], [5.999, 0.525, 21.827], [3.123, 5.784, 19.765], [9.801, 2.362, 21.463], [1.002, 0.522, 24.034], [8.84, 2.273, 25.135], [10.134, 4.028, 25.504], [10.088, 2.28, 23.549], [2.714, 6.926, 14.791], [7.694, 7.522, 25.559], [1.004, 7.523, 24.031], [8.839, 9.272, 25.134], [2.443, 7.521, 25.557], [10.088, 9.282, 23.548], [10.087, 5.781, 23.548], [7.238, 0.506, 20.163], [5.909, 5.576, 20.095], [7.591, 3.982, 18.387], [1.892, 7.443, 19.989], [2.116, 5.771, 23.745], [9.717, 9.193, 21.45], [6.253, 7.522, 24.033], [0.788, 0.708, 21.732], [6.253, 0.522, 24.033], [3.403, 4.012, 21.53], [7.366, 5.772, 23.747], [10.135, 7.528, 25.504], [5.765, 9.443, 19.608], [3.589, 2.272, 25.135], [4.838, 2.278, 23.551], [4.884, 4.027, 25.506], [4.884, 0.524, 25.505], [4.837, 5.781, 23.55], [9.988, 4.407, 17.394], [1.969, 0.319, 20.208], [2.412, 1.949, 17.398], [8.087, 0.839, 18.021], [0.094, 3.191, 14.639], [4.603, 9.243, 21.436], [3.352, 8.686, 14.754], [1.605, 2.048, 15.815], [6.158, 6.204, 13.993], [7.692, 5.634, 16.082], [1.306, 0.768, 18.402], [2.547, 5.508, 16.491], [9.629, 5.098, 13.888], [0.32, 8.297, 16.71], [8.389, 5.808, 19.906], [9.598, 7.568, 17.915], [7.074, 4.015, 20.349], [10.27, 7.252, 15.298], [5.844, 2.385, 19.958], [8.248, 9.227, 19.977], [4.449, 5.319, 16.473], [3.098, 9.318, 19.518], [8.319, 6.44, 14.44], [5.391, 5.353, 12.558], [8.751, 0.518, 21.625], [3.417, 8.818, 12.802], [6.166, 3.625, 12.872], [3.364, 7.582, 21.46], [0.169, 2.839, 19.648], [4.992, 9.797, 14.874], [2.822, 2.131, 19.959], [1.444, 4.658, 15.021], [4.461, 9.574, 18.003], [0.87, 6.173, 13.744], [2.354, 3.809, 17.943], [7.445, 0.17, 15.452]]}, "structure_after_r2SCAN": {"cell_angstrom": [10.5, 10.5, 31.0], "elements": "O Si O Si O O O Si Si Si Si O O O O O O O Si O O O O O O O O Si Si O O O Si Si Si Si O O O O O Si O Si Si O O Si O O O Si Si Si O O Si O O O O O O O O O O Si Si O O Si O O O Hf Hf O O O O Hf Hf O O Hf O O O Hf Hf O Hf O O O O O O Hf Hf Hf O Hf Hf O O O O O O O O O Hf Hf Hf O O O O Hf Hf O O O Hf O O Hf O Hf Hf O Hf O O O O Hf O O O O O Nb Nb O Sc Sc Nb O O O O Sc O Nb O O Nb O O O O O Sc Nb O O O O O O O O Sc Sc O O", "tags": "000111001000100001110011001000101100001100001110000111111100111110111110122111221122221221111121112222111211111111122221222222111121212122122222111111111111111111111111111111111111", "positions_angstrom": [[5.39, 8.342, 6.072], [2.246, 3.444, 6.156], [2.34, 6.485, 8.14], [10.376, 9.259, 11.942], [9.113, 5.356, 10.868], [4.059, 6.512, 11.526], [1.194, 2.421, 5.438], [0.856, 8.887, 6.654], [7.79, 4.631, 10.289], [4.861, 2.137, 6.77], [2.404, 6.354, 6.511], [0.125, 1.775, 7.763], [7.595, 10.366, 10.612], [1.341, 10.381, 6.217], [5.27, 7.155, 8.387], [6.27, 3.005, 6.782], [5.158, 4.375, 8.631], [3.216, 3.755, 10.214], [1.0, 1.54, 11.722], [3.625, 4.407, 12.811], [3.773, 2.955, 5.863], [7.704, 4.504, 8.666], [6.676, 6.895, 17.703], [5.376, 2.454, 10.677], [3.962, 6.274, 6.142], [1.108, 8.76, 8.252], [2.504, 8.163, 10.268], [6.443, 4.4, 7.635], [5.823, 9.786, 6.685], [7.312, 9.922, 6.097], [9.163, 1.881, 15.784], [1.628, 7.661, 5.916], [6.601, 2.581, 11.756], [7.611, 10.349, 12.221], [0.986, 2.712, 8.743], [5.941, 8.342, 9.243], [6.418, 5.698, 6.643], [5.719, 9.681, 8.314], [2.37, 2.278, 12.242], [9.85, 9.079, 10.389], [4.353, 1.982, 8.321], [0.433, 1.247, 6.26], [5.031, 0.62, 6.212], [8.786, 10.09, 6.649], [8.465, 0.427, 16.105], [5.123, 8.639, 10.594], [0.314, 7.85, 12.556], [1.553, 7.498, 9.153], [9.752, 8.802, 6.386], [9.444, 0.815, 5.797], [1.853, 4.984, 5.82], [2.627, 3.78, 11.737], [0.138, 5.125, 10.417], [3.762, 8.065, 11.267], [1.007, 10.43, 11.948], [-0.12, 2.272, 12.629], [6.395, 9.399, 14.535], [7.041, 1.301, 12.601], [0.121, 3.906, 9.39], [8.699, 10.322, 8.265], [7.552, 8.134, 9.381], [6.54, 5.461, 10.939], [9.589, 9.778, 16.151], [0.454, 6.566, 9.813], [1.175, 1.782, 10.083], [2.088, 3.343, 7.754], [1.253, 4.797, 11.639], [8.492, 9.463, 9.613], [4.522, 3.122, 9.466], [7.837, 3.126, 10.876], [6.983, 8.061, 15.196], [5.295, 6.881, 6.785], [6.603, 9.289, 12.923], [7.406, 0.399, 25.042], [7.078, 9.149, 23.229], [4.189, 5.692, 20.909], [8.514, 5.694, 17.38], [0.436, 7.35, 21.343], [9.847, 0.404, 24.991], [4.55, 9.155, 23.033], [3.829, 0.82, 17.026], [8.981, 2.655, 17.706], [0.716, 3.899, 23.518], [2.155, 3.898, 25.044], [4.597, 7.404, 24.991], [8.552, 5.649, 24.618], [5.649, 3.812, 21.439], [7.406, 3.899, 25.046], [1.829, 2.149, 23.23], [1.698, 3.97, 19.557], [5.709, 6.461, 15.995], [9.081, 9.902, 12.742], [4.239, 2.11, 20.905], [8.398, 7.377, 21.192], [2.156, 0.398, 25.044], [0.451, 9.12, 19.519], [1.78, 9.298, 15.478], [1.567, 7.24, 17.359], [7.078, 2.15, 23.231], [3.301, 5.648, 24.619], [3.302, 9.147, 24.618], [5.966, 3.9, 23.519], [0.379, 5.633, 19.41], [9.588, 5.685, 20.963], [6.92, 7.42, 19.662], [1.828, 9.149, 23.229], [8.038, 2.212, 19.589], [5.666, 7.438, 21.287], [4.175, 7.844, 16.318], [0.426, 3.89, 21.385], [8.297, 3.967, 21.205], [3.159, 0.288, 21.075], [5.732, 0.42, 21.309], [2.897, 5.653, 19.269], [9.548, 2.242, 20.967], [0.715, 0.399, 23.518], [8.552, 2.15, 24.619], [9.847, 3.904, 24.988], [9.801, 2.156, 23.034], [2.562, 6.824, 14.504], [7.407, 7.399, 25.043], [0.716, 7.399, 23.516], [8.552, 9.149, 24.618], [2.156, 7.398, 25.042], [9.8, 9.158, 23.032], [9.8, 5.658, 23.032], [7.017, 0.395, 19.668], [5.67, 5.468, 19.583], [7.392, 3.898, 17.899], [1.657, 7.308, 19.507], [1.828, 5.648, 23.229], [9.486, 9.084, 20.928], [5.966, 7.399, 23.518], [0.522, 0.563, 21.216], [5.965, 0.398, 23.517], [3.152, 3.89, 21.048], [7.079, 5.648, 23.232], [9.847, 7.404, 24.989], [5.553, 9.306, 19.113], [3.301, 2.148, 24.62], [4.551, 2.155, 23.035], [4.596, 3.903, 24.991], [4.597, 0.401, 24.99], [4.55, 5.658, 23.034], [9.798, 4.27, 16.894], [1.742, 0.179, 19.708], [2.266, 1.847, 16.979], [7.892, 0.739, 17.615], [-0.098, 3.199, 14.428], [4.347, 9.12, 20.913], [3.193, 8.572, 14.586], [1.47, 1.958, 15.401], [5.935, 6.32, 13.785], [7.557, 5.516, 15.646], [1.111, 0.647, 17.922], [2.475, 5.421, 16.211], [9.513, 5.039, 13.632], [0.133, 8.205, 16.413], [8.152, 5.671, 19.452], [9.466, 7.459, 17.654], [6.838, 3.915, 19.846], [10.065, 7.144, 15.038], [5.609, 2.301, 19.437], [8.031, 9.124, 19.476], [4.361, 5.085, 16.104], [2.904, 9.21, 19.043], [8.241, 6.427, 14.091], [5.273, 5.319, 12.414], [8.494, 0.402, 21.131], [3.408, 8.782, 12.686], [6.173, 3.677, 12.858], [3.118, 7.458, 20.966], [-0.05, 2.701, 19.171], [4.833, 9.686, 14.873], [2.613, 2.006, 19.457], [1.325, 4.591, 14.777], [4.289, 9.47, 17.509], [0.786, 6.082, 13.523], [2.157, 3.709, 17.514], [7.253, 0.152, 15.102]]}, "run_times": ["melt and quench of 2 cells with the learned potential PET-MAD, 64 runs (180 atoms): 2,268 to 5,567 s each on 4 vCPUs (AMD EPYC, Intel Xeon).", "r²SCAN relaxation, 128 runs (180 atoms): 93 to 1,139 s each on 16 vCPUs (AMD EPYC, Intel Xeon).", "HSE06 single point, 4 runs (180 atoms): 490 to 1,133 s each on 16 vCPUs (AMD EPYC, Intel Xeon)."]}